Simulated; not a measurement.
{"formula": "CH7N3O4S", "space_group": "P2_1/c", "property": "band gap", "method": {"name": "HSE06, without phonons or spin–orbit coupling, but for the values that name the coupling", "program": "dft", "known_error": "In our tests on crystals of molecules or rare-gas atoms, HSE06's gap was 2 to 4.6 eV narrower than our G₀W₀'s and 3.8 narrower than one measured band gap, though 0.3 above one edge of absorption."}, "notes": ["HSE06's band edges were sought on its k-mesh, at points where the ground state's bands lie at or near their edges, and where its own levels pointed to a narrower gap. So a place that symmetry doesn't fix is usually taken from those bands, and is only rough.", "Coordinates of k are in the reciprocal axes of the conventional cell."], "structure": {"cell": {"a": 8.076, "b": 4.838, "c": 16.404, "beta": 119.97}, "sites": [["C", "4e", 0.1564, 0.0621, 0.3796], ["H", "4e", -0.0145, 0.1077, 0.82], ["H", "4e", 0.0724, 0.5513, 0.1007], ["H", "4e", 0.0948, 0.7185, 0.9517], ["H", "4e", 0.1933, 0.114, 0.813], ["H", "4e", 0.3696, 0.7181, 0.9451], ["H", "4e", 0.4018, 0.48, 0.8744], ["H", "4e", 0.3974, 0.1273, 0.7045], ["O", "4e", 0.22, 0.601, 0.6427], ["O", "4e", 0.3225, 0.5196, 0.5272], ["O", "4e", 0.3673, 0.1671, 0.6378], ["O", "4e", 0.4423, 0.0912, 0.8083], ["N", "4e", 0.0491, 0.5456, 0.9119], ["N", "4e", 0.0957, 0.2164, 0.8232], ["N", "4e", 0.3193, 0.5594, 0.8988], ["S", "4e", 0.3641, 0.4891, 0.6235]], "relaxed_in": "r²SCAN+rVV10", "starting_structure": "a measured one from the Crystallography Open Database"}, "values": {"band_gap_eV": 7.24, "gap_type": "direct", "valence_top_at": "near k = (0, 0.42, 0)", "conduction_bottom_at": "near k = (0, 0.42, 0)", "least_direct_gap_eV": 7.24, "band_gap_with_spin_orbit_eV": 7.24}, "ground_state": {"method": "r²SCAN+rVV10", "program": "dft", "energy_above_hull_meV_per_atom": 40, "band_gap_eV": 6.14, "magnetic_order": "none"}, "notes_on_the_results": {"notes": ["The valence bands are as high at the zone-boundary point k = (0, 0.5, 0.5), to within 0.01 eV.", "Spin–orbit coupling doesn't change the gap in r²SCAN on this structure, and so is taken not to change HSE06's.", "The remaining notes are on the crystal's structure and ground state.", "Its volume ends 7% smaller than in the measured structure from which it began. The calculation leaves out thermal and zero-point expansion."]}, "run_times": {"this_property": ["HSE06 single point with band energies (64 atoms, 12 k-points, bands at 7 k-points): 33 s on 16 vCPUs (AMD EPYC).", "r²SCAN single point, 2 runs (64 atoms): 6 s (24 k-points) and 26 s (72 k-points) on 16 vCPUs.", "r²SCAN single point with band energies, 2 runs (64 atoms, 24 k-points): 20 s (bands at 31 k-points) and 38 s (bands at 55 k-points) on 16 vCPUs.", "r²SCAN+SOC single point with band energies (64 atoms, 24 k-points, with a search for the band edges over many further k-points): 19 s on 16 vCPUs (AMD EPYC).", "Together these used 38 vCPU-minutes.", "Of these, the runs added for a study of the band edges with spin–orbit coupling (methods run: r²SCAN, r²SCAN+SOC) used 29 vCPU-minutes.", "A calculation may also rest on runs that weren't added for it."]}}